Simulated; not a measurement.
{"material": "amorphous SiO₂/largely crystalline HfO₂ with an oxide layer of 75% Tc and 25% Ge", "family": "dipole layers between amorphous silica and largely crystalline hafnia", "design": {"dopant": "Ge", "codopant": "Tc", "share": 75}, "added_cations_1e14_per_cm2": {"Ge": 1.81, "Tc": 5.44}, "method": "Learned potentials made this structure. NEP89 quenched the two films, and PET-MAD relaxed them, and then, with every mass set to 25 u, melted the middle of the stack at 5000 K, held it at 3200 K for 4.5 ps, cooled it to 1400 K in 9 ps and then to 100 K, and relaxed it. r²SCAN at 500 eV (PAW, Γ point, dipole correction) then relaxed it for up to 12 steps, towards 0.12 eV/Å. Atoms tagged 0 stayed where the potentials put them, and those tagged 2 moved as one body. The undoped stacks' and crystalline oxides' values were calculated beforehand in the DFT code, with the same PAW files. A threshold shift is the vacuum step of a blank, which is the same stack with a layer of HfO₂, less this stack's. In trials with Tc alone, no chain of bonds joined the silica to the hafnia in 8 of 11 cells. The shift of such a cell is that of two separate faces with the oxide between them, and not of a bonded gate stack.", "check_against_measurements": "This method missed its check: for six elements, differences between mean shifts were 0.32 V off, where 0.25 was allowed and predicting no change gives 0.44. That supports a large change's direction, and not its size. The other quantities are unchecked. No measured shift was compared for Ge. No measured shift was compared for Tc.", "limits": "There is no silicon channel, gate metal or fixed charge, and the layer was put at the interface by hand. The potentials have no explicit long-range electrostatics. PET-MAD's energies favour large dipoles more than r²SCAN's do, so it probably exaggerates differences between layers. The slab's free faces can set its gap. The melt's height is fixed by an assumed volume for each oxide, which the added thickness mostly repeats.", "note": "This is one small glass. Its step scatters from glass to glass by 0.6 to 1.2 V, depending on the layer, so only the mean of many is a prediction. A state's shares are as the DFT code divides it among the atoms, and another division would give other shares.", "zero_of_the_shifts": "The blank only adds HfO₂ to HfO₂, which should shift nothing, yet its vacuum step lies 0.26 ± 0.05 V from that of the stack with no layer, for an unknown cause. So the zero of these shifts is unsure by about that much, and those from the blank were mostly more negative than the measured ones.", "left_out_of_the_mean_because": "the gap was under 0.2 eV", "r2SCAN": {"vacuum_step_hafnia_less_silica_eV": -2.683, "slab_gap_eV": 0.031, "highest_filled_state_shares": {"Si": 0.04, "O": 0.95, "Hf": 0.0, "Tc": 0.01, "Ge": 0.0}, "lowest_empty_state_shares": {"Si": 0.01, "O": 0.45, "Hf": 0.02, "Tc": 0.52, "Ge": 0.0}, "threshold_shift_V": 1.31, "largest_force_left_eV_per_angstrom": 0.263, "dopants": {"Ge": {"effective_coordination_number": 3.98, "oxygen_bond_angstrom": 1.766, "share_of_its_oxygens_on_Si": 0.86, "share_of_its_oxygens_on_Hf": 0.0}, "Tc": {"effective_coordination_number": 3.92, "oxygen_bond_angstrom": 1.723, "share_of_its_oxygens_on_Si": 0.12, "share_of_its_oxygens_on_Hf": 0.4}}, "Si_O_Si_bridges": 43, "oxygens_on_one_Si": 10, "O_O_bonds": 0}, "structure_from_the_learned_potentials": {"cell_angstrom": [10.5, 10.5, 32.0], "elements": "Si Si Si O Si O Si O O O O Si Si Si Si O O Si O Si Si O O Si O Si O O Si O O Si O Si O Si Si O Si Si Si O O O O O O O O Si O O O O Si O O O O O O O O O O O O O O O O O O Hf Hf O O O O O O O O O Hf O O O O O O O O Hf O O O Hf O Hf O O Hf O Hf Hf Hf O O O Hf O O Hf Hf O O Hf O O Hf Hf O O O Hf Hf O O Hf Hf O Hf O O O O Hf Hf O O Hf O O O O Tc O O O Tc O O O O Tc O O O Tc Ge O O O O O Tc O O Tc O O O O O Ge O", "tags": "101111000111011101011101101001101000010001110000010101001001000001010111211112112111222122212111221211221122222222112222112121111211212112121221111111111111111111111111111111111", "positions_angstrom": [[2.785, 6.137, 11.623], [4.583, 10.281, 6.417], [5.424, 7.116, 11.508], [0.781, 0.459, 11.443], [9.685, 8.76, 13.661], [8.844, 3.728, 10.177], [7.96, 3.932, 8.803], [3.571, 0.845, 5.659], [2.392, 4.998, 7.921], [1.06, 3.68, 14.154], [5.799, 6.857, 9.963], [8.269, 6.483, 12.199], [2.43, 1.911, 6.176], [2.273, 1.0, 11.578], [5.622, 2.481, 10.578], [3.011, 0.782, 10.164], [4.439, 0.126, 8.02], [1.017, 3.613, 12.487], [9.932, 1.533, 7.675], [8.354, 3.513, 11.732], [9.953, 10.204, 11.025], [4.338, 6.052, 12.142], [4.771, 2.489, 9.198], [2.111, 7.844, 13.859], [4.905, 2.306, 12.086], [3.667, 1.329, 8.822], [3.064, 6.364, 10.05], [2.744, 3.464, 5.748], [8.448, 7.494, 6.974], [0.764, 8.713, 14.105], [3.036, 0.165, 12.718], [3.612, 7.319, 6.704], [1.722, 4.984, 11.971], [7.721, 10.218, 6.235], [0.664, 5.128, 6.055], [2.115, 6.365, 8.752], [6.062, 6.389, 8.442], [6.391, 0.986, 10.702], [2.249, 4.91, 6.296], [8.604, 1.15, 8.529], [9.87, 1.815, 6.072], [6.642, 3.686, 10.796], [10.413, 8.809, 10.355], [8.83, 6.745, 10.686], [9.361, 3.34, 5.734], [0.924, 1.578, 5.607], [7.606, 2.42, 8.344], [9.434, 7.773, 8.252], [8.337, 8.736, 5.933], [9.939, 7.411, 9.717], [4.711, 6.505, 7.582], [2.109, 2.531, 12.0], [7.852, 10.403, 7.848], [9.257, 9.785, 12.469], [9.651, 4.77, 6.478], [9.295, 4.494, 8.05], [0.662, 6.404, 9.452], [6.132, 10.405, 5.89], [3.072, 6.178, 5.648], [8.187, 4.935, 12.545], [4.128, 8.732, 6.118], [7.008, 7.414, 7.668], [8.808, 6.131, 6.143], [6.715, 4.896, 8.432], [2.352, 7.602, 7.714], [4.878, 2.463, 18.456], [8.712, 0.802, 5.492], [2.12, 7.468, 12.294], [2.51, 1.845, 7.803], [9.085, 0.627, 10.014], [6.79, 7.125, 12.362], [10.015, 3.246, 12.17], [8.65, 1.694, 26.435], [0.46, 5.036, 21.216], [5.736, 5.158, 21.011], [7.384, 8.66, 22.197], [7.786, 2.243, 12.725], [8.62, 3.445, 24.48], [6.324, 4.774, 18.79], [9.636, 1.651, 14.758], [0.966, 8.68, 26.508], [2.275, 6.972, 17.169], [2.052, 7.564, 20.613], [9.764, 5.093, 22.864], [4.775, 5.182, 24.964], [8.654, 8.687, 26.444], [8.618, 10.434, 24.488], [1.629, 2.105, 19.279], [5.895, 3.436, 24.668], [3.405, 1.687, 26.446], [8.623, 6.945, 24.479], [2.004, 8.665, 22.773], [0.65, 6.939, 24.679], [8.331, 3.267, 22.383], [3.944, 8.493, 18.465], [3.91, 5.23, 18.045], [3.406, 8.678, 26.435], [7.364, 6.936, 26.061], [10.021, 6.936, 21.011], [10.03, 5.191, 24.966], [1.738, 5.018, 19.495], [4.608, 5.174, 22.776], [7.359, 3.44, 26.061], [3.371, 6.916, 24.486], [8.435, 6.995, 22.318], [8.332, 10.404, 22.39], [10.03, 8.686, 24.977], [3.365, 10.439, 24.49], [3.366, 3.427, 24.481], [3.404, 5.174, 26.441], [10.031, 1.688, 24.973], [0.964, 1.689, 26.503], [0.961, 5.188, 26.498], [7.362, 10.438, 26.069], [3.264, 7.095, 22.34], [4.063, 3.816, 20.552], [0.643, 3.438, 24.682], [2.115, 10.434, 26.078], [6.215, 8.684, 26.492], [0.644, 10.436, 24.695], [2.958, 3.486, 18.815], [3.228, 3.558, 22.404], [6.209, 5.187, 26.49], [2.063, 5.43, 22.385], [8.651, 5.195, 26.431], [0.339, 1.693, 20.806], [3.348, 10.332, 22.433], [9.807, 1.718, 22.792], [3.887, 0.021, 20.338], [2.114, 6.93, 26.071], [2.99, 6.659, 19.084], [4.581, 5.842, 15.607], [4.774, 1.688, 24.97], [7.691, 2.405, 18.128], [6.212, 1.693, 26.494], [7.302, 6.698, 20.263], [4.53, 8.712, 22.805], [4.782, 8.682, 24.968], [0.589, 8.864, 21.312], [5.89, 10.437, 24.684], [6.764, 3.279, 20.711], [2.114, 3.434, 26.069], [5.896, 6.932, 24.67], [9.817, 8.721, 22.877], [8.92, 9.203, 15.053], [7.314, 9.915, 17.31], [6.443, 2.278, 19.228], [1.568, 0.267, 21.582], [6.948, 7.054, 17.35], [9.607, 3.443, 20.755], [3.02, 5.678, 16.153], [7.273, 5.206, 22.328], [6.54, 0.715, 19.834], [1.472, 9.659, 19.064], [9.237, 7.265, 13.258], [8.888, 9.548, 16.857], [2.106, 6.399, 14.703], [2.49, 4.051, 16.497], [9.432, 8.237, 17.788], [0.4, 2.528, 15.425], [4.343, 9.585, 13.036], [1.448, 3.119, 21.749], [5.806, 10.466, 13.544], [7.278, 1.563, 22.484], [3.52, 8.582, 14.257], [9.642, 10.416, 20.785], [7.494, 6.066, 18.59], [1.6, 1.434, 15.878], [4.092, 1.709, 22.769], [3.146, 9.993, 18.839], [9.857, 0.352, 17.279], [9.014, 5.437, 18.28], [4.429, 6.64, 20.593], [4.778, 8.611, 11.659], [10.326, 3.37, 16.774], [6.347, 1.27, 12.48], [3.427, 0.531, 17.568]]}, "structure_after_r2SCAN": {"cell_angstrom": [10.5, 10.5, 32.0], "elements": "Si Si Si O Si O Si O O O O Si Si Si Si O O Si O Si Si O O Si O Si O O Si O O Si O Si O Si Si O Si Si Si O O O O O O O O Si O O O O Si O O O O O O O O O O O O O O O O O O Hf Hf O O O O O O O O O Hf O O O O O O O O Hf O O O Hf O Hf O O Hf O Hf Hf Hf O O O Hf O O Hf Hf O O Hf O O Hf Hf O O O Hf Hf O O Hf Hf O Hf O O O O Hf Hf O O Hf O O O O Tc O O O Tc O O O O Tc O O O Tc Ge O O O O O Tc O O Tc O O O O O Ge O", "tags": "101111000111011101011101101001101000010001110000010101001001000001010111211112112111222122212111221211221122222222112222112121111211212112121221111111111111111111111111111111111", "positions_angstrom": [[2.9, 6.318, 11.589], [4.583, 10.281, 6.417], [5.528, 7.29, 11.483], [0.802, 0.533, 11.519], [9.756, 8.863, 13.643], [8.901, 3.697, 10.2], [7.96, 3.932, 8.803], [3.571, 0.845, 5.659], [2.392, 4.998, 7.921], [1.609, 3.558, 14.054], [5.859, 6.914, 9.962], [8.334, 6.597, 12.224], [2.43, 1.911, 6.176], [2.306, 1.063, 11.492], [5.686, 2.567, 10.517], [3.022, 0.672, 10.121], [4.439, 0.126, 8.02], [1.289, 3.719, 12.422], [9.932, 1.533, 7.675], [8.624, 3.623, 11.8], [10.0, 10.261, 11.012], [4.423, 6.277, 12.158], [4.771, 2.489, 9.198], [2.211, 8.066, 13.754], [5.06, 2.501, 12.08], [3.667, 1.329, 8.822], [3.126, 6.409, 10.007], [2.744, 3.464, 5.748], [8.448, 7.494, 6.974], [0.84, 8.882, 14.036], [3.138, 0.392, 12.695], [3.612, 7.319, 6.704], [1.905, 5.148, 12.039], [7.721, 10.218, 6.235], [0.664, 5.128, 6.055], [2.115, 6.365, 8.752], [6.062, 6.389, 8.442], [6.469, 1.087, 10.702], [2.249, 4.91, 6.296], [8.604, 1.15, 8.529], [9.87, 1.815, 6.072], [6.675, 3.804, 10.611], [10.485, 8.886, 10.323], [8.906, 6.842, 10.729], [9.361, 3.34, 5.734], [0.924, 1.578, 5.607], [7.606, 2.42, 8.344], [9.434, 7.773, 8.252], [8.337, 8.736, 5.933], [9.986, 7.478, 9.709], [4.711, 6.505, 7.582], [2.206, 2.657, 11.641], [7.852, 10.403, 7.848], [9.275, 9.842, 12.447], [9.651, 4.77, 6.478], [9.295, 4.494, 8.05], [0.687, 6.433, 9.494], [6.132, 10.405, 5.89], [3.072, 6.178, 5.648], [8.241, 5.034, 12.537], [4.128, 8.732, 6.118], [7.008, 7.414, 7.668], [8.808, 6.131, 6.143], [6.715, 4.896, 8.432], [2.352, 7.602, 7.714], [5.582, 3.186, 18.332], [8.712, 0.802, 5.492], [2.194, 7.667, 12.195], [2.51, 1.845, 7.803], [9.112, 0.666, 10.019], [6.873, 7.266, 12.371], [10.23, 3.498, 12.264], [9.37, 2.577, 26.182], [1.197, 5.9, 20.988], [6.462, 6.019, 20.73], [8.115, 9.522, 21.918], [7.96, 2.365, 12.686], [9.34, 4.328, 24.228], [6.947, 5.589, 18.568], [9.961, 1.787, 14.644], [1.686, 9.563, 26.255], [2.819, 7.6, 16.916], [2.763, 8.412, 20.312], [10.488, 5.977, 22.622], [5.495, 6.065, 24.712], [9.374, 9.57, 26.191], [9.337, 11.316, 24.236], [2.346, 2.895, 19.09], [6.614, 4.319, 24.415], [4.124, 2.57, 26.194], [9.343, 7.827, 24.226], [2.742, 9.516, 22.49], [1.37, 7.822, 24.426], [9.057, 4.149, 22.142], [4.506, 9.32, 18.074], [4.557, 5.981, 17.74], [4.126, 9.56, 26.182], [8.084, 7.818, 25.808], [10.732, 7.797, 20.751], [10.75, 6.074, 24.713], [2.464, 5.825, 19.29], [5.344, 6.071, 22.522], [8.079, 4.323, 25.808], [4.091, 7.799, 24.234], [9.158, 7.86, 22.052], [9.057, 11.267, 22.136], [10.75, 9.568, 24.725], [4.085, 11.322, 24.237], [4.086, 4.31, 24.228], [4.124, 6.056, 26.188], [10.751, 2.571, 24.72], [1.684, 2.571, 26.25], [1.681, 6.071, 26.246], [8.082, 11.32, 25.816], [4.005, 7.96, 22.053], [4.802, 4.677, 20.328], [1.362, 4.321, 24.429], [2.835, 11.317, 25.825], [6.935, 9.566, 26.24], [1.364, 11.318, 24.442], [3.662, 4.256, 18.601], [3.959, 4.444, 22.158], [6.929, 6.07, 26.237], [2.799, 6.31, 22.146], [9.371, 6.078, 26.179], [1.057, 2.554, 20.609], [4.08, 11.21, 22.175], [10.536, 2.595, 22.558], [4.55, 0.799, 20.032], [2.834, 7.813, 25.819], [3.671, 7.458, 18.788], [4.878, 6.252, 15.17], [5.494, 2.57, 24.718], [8.363, 3.227, 17.872], [6.932, 2.576, 26.241], [7.941, 7.485, 19.924], [5.256, 9.585, 22.545], [5.502, 9.564, 24.715], [1.324, 9.727, 21.057], [6.61, 11.32, 24.431], [7.496, 4.092, 20.464], [2.834, 4.317, 25.817], [6.616, 7.815, 24.417], [10.544, 9.6, 22.62], [9.043, 9.363, 15.076], [7.305, 10.612, 16.98], [7.178, 3.044, 19.029], [2.291, 1.136, 21.38], [7.21, 7.728, 16.943], [10.332, 4.317, 20.516], [3.438, 6.172, 15.979], [8.006, 6.072, 22.056], [7.379, 1.495, 19.654], [2.096, 10.551, 18.832], [9.292, 7.354, 13.327], [8.85, 10.011, 16.768], [2.252, 6.643, 14.638], [2.989, 4.545, 16.523], [9.241, 8.853, 17.989], [0.8, 2.537, 15.335], [4.457, 9.798, 12.954], [2.171, 3.999, 21.539], [5.916, 10.654, 13.506], [8.021, 2.441, 22.27], [3.612, 8.798, 14.159], [10.37, 11.291, 20.545], [8.023, 6.923, 18.189], [1.888, 1.36, 15.855], [4.824, 2.581, 22.516], [3.769, 10.823, 18.536], [9.914, 0.756, 17.078], [9.464, 6.25, 17.662], [5.124, 7.467, 20.287], [4.911, 8.806, 11.598], [10.831, 3.533, 16.615], [6.482, 1.452, 12.448], [4.052, 1.416, 17.313]]}, "run_times": ["melt and quench of 2 cells with the learned potential PET-MAD, 64 runs (177 atoms): 2,318 to 9,558 s each on 4 vCPUs (AMD EPYC, Intel Xeon).", "r²SCAN relaxation, 124 runs (177 atoms): 171 to 2,116 s each on 16 vCPUs (AMD EPYC, Intel Xeon).", "HSE06 single point, 3 runs (177 atoms): 938 to 993 s each on 16 vCPUs (AMD EPYC)."]}